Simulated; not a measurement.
{"formula": "YbBO3", "space_group": "R-3c", "property": "infrared spectrum", "method": {"name": "r²SCAN, from the harmonic vibrations at Γ and the Born charges, with those charges from Berry phases, and with the electronic permittivity in HSE06", "program": "dft", "known_error": "In our tests of r²SCAN on 200 measured infrared and Raman lines of 41 crystals, half of the frequencies were within 1.6% and nine in ten within 7%, soft ones worst, but no intensity was compared with a measurement; none of those tests was on a magnet."}, "notes": ["In our tests HSE06's electronic permittivity was 5% below the measured one in MnO, and 7 to 25% below PBEsol+U's in four oxides.", "By symmetry, the optical modes are A1g + 4Eg, seen in Raman spectra alone; 3A2u + 5Eu, seen in infrared spectra alone; and 2A1u + 3A2g, seen in neither.", "Only a few kinds of bond are examined in naming a mode's motion, so it may also stretch others.", "The magnetic order has less symmetry than the atoms, and the modes are averaged over its domains, so any splitting that it causes is left out.", "The lines are at their harmonic, transverse frequencies. Stability away from Γ wasn't calculated. Intensities are areas, averaged over directions and for a mole of the formula as it's written. A relative one has the largest as 100, and is null where symmetry forbids the line. Brackets give the direction of the field that is absorbed. Only the main shares of the kinetic energy are given.", "The values leave out spin–orbit coupling.", "The remaining notes are on the crystal's structure and ground state.", "The measured crystal that matches it was made under high pressure, and may be only metastable at normal pressure.", "A real form can lie above another if it is made at high pressure or temperature. DFT can also misrank two forms, as r²SCAN puts rutile above anatase, and hcp Co above bcc.", "r²SCAN binds trivalent Yb too weakly, by about 0.6 eV for each Yb atom beyond its usual error, and divalent YbCl₂ by 0.4, in our tests against measurement. It also puts Yb's filled 4f levels too high, which narrows the gap of a compound of divalent Yb or closes it.", "Beside the open 4f shell of trivalent Ce, Eu or Yb, the gap in r²SCAN usually opens at the 4f levels, and was 4 to 8 times too narrow in our tests on five oxides.", "r²SCAN can choose the wrong magnetic order, or give one to a crystal that really has none."], "caution": "The crystal's structure or ground state is in some doubt; see the notes after the results.", "values": {"infrared_active_lines": 8, "strongest_line_cm-1": 1218, "its_intensity_km_per_mol": 2912, "total_intensity_km_per_mol": 4455, "highest_polar_longitudinal_frequency_cm-1": 1382, "lines": [{"frequency_cm-1": 103, "symmetry": "Eu (⊥ c)", "relative_intensity": 1, "raman_active": false, "kinetic_energy": "Yb 70%, O 29%"}, {"frequency_cm-1": 154, "symmetry": "A2u (∥ c)", "relative_intensity": 4, "raman_active": false, "kinetic_energy": "O 77%, Yb 16%"}, {"frequency_cm-1": 169, "symmetry": "Eu (⊥ c)", "relative_intensity": 7, "raman_active": false, "kinetic_energy": "O 55%, Yb 42%"}, {"frequency_cm-1": 187, "symmetry": "A1u", "relative_intensity": null, "raman_active": false, "kinetic_energy": "Yb 100%"}, {"frequency_cm-1": 212, "symmetry": "Eg", "relative_intensity": null, "raman_active": true, "kinetic_energy": "O 88%", "motion": "shifts BO₃ groups"}, {"frequency_cm-1": 261, "symmetry": "A2g", "relative_intensity": null, "raman_active": false, "kinetic_energy": "O 88%"}, {"frequency_cm-1": 297, "symmetry": "Eu (⊥ c)", "relative_intensity": 19, "raman_active": false, "kinetic_energy": "O 79%", "motion": "stretches Yb–O"}, {"frequency_cm-1": 322, "symmetry": "A2u (∥ c)", "relative_intensity": 8, "raman_active": false, "kinetic_energy": "O 82%", "motion": "turns BO₃ groups"}, {"frequency_cm-1": 362, "symmetry": "Eg", "relative_intensity": null, "raman_active": true, "kinetic_energy": "O 95%", "motion": "turns BO₃ groups"}, {"frequency_cm-1": 442, "symmetry": "A2g", "relative_intensity": null, "raman_active": false, "kinetic_energy": "O 78%, B 22%", "motion": "stretches Yb–O"}, {"frequency_cm-1": 614, "symmetry": "Eu (⊥ c)", "relative_intensity": 4, "raman_active": false, "kinetic_energy": "O 91%", "motion": "bends BO₃ groups"}, {"frequency_cm-1": 625, "symmetry": "Eg", "relative_intensity": null, "raman_active": true, "kinetic_energy": "O 92%", "motion": "bends BO₃ groups"}, {"frequency_cm-1": 720, "symmetry": "A2u (∥ c)", "relative_intensity": 9, "raman_active": false, "kinetic_energy": "B 79%, O 21%", "motion": "bends BO₃ groups"}, {"frequency_cm-1": 747, "symmetry": "A2g", "relative_intensity": null, "raman_active": false, "kinetic_energy": "B 66%, O 34%", "motion": "bends BO₃ groups"}, {"frequency_cm-1": 931, "symmetry": "A1u", "relative_intensity": null, "raman_active": false, "kinetic_energy": "O 100%", "motion": "stretches B–O symmetrically"}, {"frequency_cm-1": 933, "symmetry": "A1g", "relative_intensity": null, "raman_active": true, "kinetic_energy": "O 100%", "motion": "stretches B–O symmetrically"}, {"frequency_cm-1": 1218, "symmetry": "Eu (⊥ c)", "relative_intensity": 100, "raman_active": false, "kinetic_energy": "B 75%, O 25%", "motion": "stretches B–O antisymmetrically"}, {"frequency_cm-1": 1230, "symmetry": "Eg", "relative_intensity": null, "raman_active": true, "kinetic_energy": "B 75%, O 25%", "motion": "stretches B–O antisymmetrically"}]}, "structure": {"cell": {"a": 4.924, "c": 16.302}, "sites": [["Yb", "6b", 0, 0, 0], ["B", "6a", 0, 0, 0.25], ["O", "18e", 0.2798, 0, 0.25]], "relaxed_in": "r²SCAN", "starting_structure": "a measured one from the Crystallography Open Database"}, "ground_state": {"method": "r²SCAN", "program": "dft", "energy_above_hull_meV_per_atom": 35, "magnetic_order": "ferromagnetic", "kind_of_order_is_decided_in_this_method": false}, "notes_on_the_results": {"notes": ["The Born charges, as means over directions and each element's atoms, are 3.85 for Yb, 2.26 for B and −2.04 for O. A line's dipole needn't follow from the mean Born charges, since their principal values run from 0.75 to 3.01 for B and from −2.71 to −1.13 for O.", "The remaining notes are on the crystal's structure and ground state.", "The crystal lies 35 meV per atom above another structure of this formula, one built by analogy with a form of ErBO₃, in space group C2/c.", "The magnetic order is undecided, since the lowest states are too close to rank with confidence.", "A distortion to a lower symmetry strains the crystal by up to 0.8% and shifts atoms by up to 0.02 Å, which is averaged out in the structure that is given."]}, "run_times": {"this_property": ["r²SCAN finite-difference Γ-point phonons with their ground state (10 atoms, 320 k-points, spin-polarised): 17 min on 16 vCPUs (AMD EPYC).", "r²SCAN single point with Berry-phase polarisation, with its SCF unconverged, 2 runs (10 atoms, 384 k-points, spin-polarised): 73 s to 3.3 min each on 16 vCPUs (AMD EPYC).", "r²SCAN single point with Berry-phase polarisation, 16 runs (10 atoms, 384 k-points, spin-polarised): 1.8 to 5.8 min each on 16 vCPUs, summing to 71 min.", "HSE06 single point (10 atoms, 72 k-points, spin-polarised): 6.3 min on 16 vCPUs (Intel Xeon).", "HSE06 DFPT permittivity and Born charges with their ground state (10 atoms, 72 k-points, spin-polarised): 12 min on 16 vCPUs (Intel Xeon).", "Together these used 29 vCPU-hours."]}}